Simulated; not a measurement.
{"formula": "K2AuSb", "space_group": "Cmcm", "property": "a calculation that gave no result", "of": {"calculation": "a search for hops corrected by DFT", "settings": {"ion": "Sb", "by": "interstitial", "charge": 0, "directions": 3}}, "method": {"name": "a search for hops corrected by DFT, for the crystal as relaxed in r²SCAN+rVV10", "program": "UPET 0.3.1, and the DFT code"}, "notes": ["The remaining notes are on the crystal's structure and ground state.", "Without spin–orbit coupling, a narrow gap in r²SCAN+rVV10 of a compound of Sb, Te, Hg or Tl can be too wide as well as too narrow."], "structure": {"cell": {"a": 10.383, "b": 7.841, "c": 6.458}, "sites": [["K", "8g", 0.1701, 0.3329, 0.25], ["Au", "4a", 0, 0, 0], ["Sb", "4c", 0, 0.7308, 0.25]], "relaxed_in": "r²SCAN+rVV10", "starting_structure": "a calculated one from the Materials Project"}, "ground_state": {"method": "r²SCAN+rVV10", "program": "dft", "energy_above_hull_meV_per_atom": 0, "magnetic_order": "none"}, "notes_on_the_results": {"notes": ["No barrier is given for interstitial Sb in a neutral cell in all three directions, since DFT didn't settle the saddle in 10 steps from the learned potential's structure. The search ran in the learned potential PET-MAD, in a supercell of 64 atoms that repeats every 13.0 Å, with the crystal's lattice held. The supercell is neutral, but its interstitial may pass charge to the crystal's bands, and a real one may be charged. As the potential relaxes it in this supercell, without DFT, the interstitial can rest in several forms. Form A is a pair of Sb atoms 2.68 Å apart that share one Sb site. Form B, which is 0.06 eV higher, is at (0.23, 0.50, 0.25), with 2 Au at 2.94 Å, 1 Sb at 2.94 Å and 4 K at 3.15 to 3.46 Å (1 atom of K has moved 1.8 Å). Form C, which is 0.08 eV higher, is a pair of Sb atoms 2.73 Å apart that share one Sb site. Form D, which is 0.11 eV higher, is at (0.32, 0.40, 0.25), with 2 Au at 2.77 Å, 1 Sb at 2.81 Å and 2 K at 3.04 to 3.48 Å (1 atom of K has moved 1.4 Å). In r²SCAN+rVV10, form B is the lowest, and form D is 0.07 eV higher, form C is 0.08 eV higher and form A is 0.24 eV higher. Energies are counted from the interstitial's lowest form, and the potential's values, in the same supercell, are in brackets. Those values, all of the potential's other figures below and the lengths of the hops come from structures that the potential relaxed and DFT didn't. The potential's figures are counted from its own lowest form, which it puts 0.06 eV below the one that is lowest in r²SCAN+rVV10. The interstitial's hops calculated in r²SCAN+rVV10 are one from form B to form C, in which 2 atoms move together, by 3.54 and 1.24 Å, with its saddle at 0.04 eV (0.32); one from form B to form D, of 1.24 Å in the ab plane, at 0.12 eV (0.26); one from form B to form A, in which 2 atoms move together, by 2.63 and 1.52 Å, at 0.19 eV (0.14); one from form B to form A, in which 2 atoms move together, by 2.36 and 1.52 Å, at 0.19 eV (0.16); one from form C to form C, in which 2 atoms move together, by 1.42 and 1.42 Å, at 0.19 eV (0.12); one from form C to form D, in which 2 atoms move together, by 1.24 and 0.77 Å, at 0.22 eV (0.20); one from form A to form A, in which 3 atoms move together, by 3.48, 1.52 and 1.52 Å, at 0.25 eV (0.26); one from form C to form A, in which the interstitial only turns in place, 2 atoms moving by 1.32 and 0.97 Å, at 0.33 eV (0.27); one from form C to form A, in which 3 atoms move together, by 3.44, 1.57 and 1.52 Å, at 0.68 eV (0.25). DFT's steps broke off before they had settled the saddle at 0.68 eV, so that energy is only the last step's, and is no result. The potential's own energies, on structures that it relaxed and DFT didn't, give 0.26 eV in this supercell. DFT has no energy for the saddle that limits the path, so none of its figures counts as a value. For such a defect a potential can be much farther from DFT than for a simple ion in a salt. In the supercell the potential has 0.26 eV for the saddle that limits its own easiest path, and on the same structures, with no atom moved, a second potential, PET-OMat, has 0.25 eV."]}, "run_times": {"this_calculation": ["The learned potential PET-MAD, relaxations and nudged elastic bands for an interstitial's hops, then single points of the smaller cell in PET-OMat (65 atoms, at least 31 paths, minima and saddles relaxed again with 321 atoms): 2.6 h on 16 vCPUs (Intel Xeon).", "The learned potential PET-MAD, finite-difference Hessian to precondition DFT's steps, 13 runs (65 atoms): 34 to 92 s each on 4 vCPUs, summing to 12 min.", "r²SCAN+rVV10 single point, 35 runs (65 atoms, 1 k-point, spin-polarised): 20 to 49 s each on 16 vCPUs, summing to 17 min.", "Together these used 47 vCPU-hours."]}}